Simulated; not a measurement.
{"formula": "CoSb2", "space_group": "Pnnm", "property": "phonon-limited electrical resistivity", "method": {"name": "An attempt at harmonic phonons and their coupling to the electrons by linear response in PBEsol, with spin–orbit coupling", "program": "dft", "known_error": "In our tests on 16 heavy metals it gave 0.6 to 1.3 times the measured resistivities, and typically 0.85 times."}, "notes": ["The second relaxation has no spin–orbit coupling.", "It's in PBEsol since we don't run r²SCAN's linear response with spin–orbit coupling.", "The remaining notes are on the crystal's structure and ground state.", "A real form can lie above another if it is made at high pressure or temperature. DFT can also misrank two forms, as r²SCAN puts rutile above anatase, and hcp Co above bcc.", "r²SCAN puts the magnetic metals Cr, Fe and Co too low in energy beside many of their compounds, so one that has been made can seem unstable, most of all where that element is among its competing phases."], "caution": "The crystal's structure or ground state is in some doubt; see the notes after the results.", "structure": {"cell": {"a": 5.575, "b": 6.386, "c": 3.391}, "sites": [["Co", "2a", 0, 0, 0], ["Sb", "4g", 0.2006, 0.3581, 0]], "relaxed_in": "r²SCAN", "starting_structure": "a calculated one from the Materials Project"}, "values": {"resistivity_300K_microohm_cm": null}, "ground_state": {"method": "r²SCAN", "program": "dft", "energy_above_hull_meV_per_atom": 46, "magnetic_order": "none"}, "notes_on_the_results": {"notes": ["No value is given. In PBEsol it has an imaginary harmonic phonon, of 11.8i meV at q = (0.5, 0, 0.5) in the reciprocal axes of the cell that is given. The crystal may distort, or be held by its atoms' own motion, or the functional may be wrong. Over the two modes of that frequency, Co has 73% of the atoms' mean square displacement and Sb 27%. That displacement is 71% along c and 26% along a. Of the mean square motion between Co and its nearest neighbours (Sb), 8% is along the bonds and the rest across them. For the linear response, the crystal was first relaxed again in PBEsol, where its volume is 2.6% smaller.", "The remaining notes are on the crystal's structure and ground state.", "Another structure of this formula, one from the Materials Project in space group P2_1/c, lies 10 meV per atom below the crystal."]}, "run_times": {"this_property": ["PBEsol single point, 2 runs (6 atoms): 5 s (72 k-points) and 11 s (756 k-points) on 4 vCPUs (AMD EPYC).", "PBEsol relaxation (6 atoms, 320 k-points, 6 steps): 13 s on 4 vCPUs (AMD EPYC).", "PBEsol+SOC DFPT electron–phonon coupling with its ground state, Boltzmann resistivity and Eliashberg equations, stopped early after an imaginary phonon (6 atoms, 324 k-points, 12-point q-mesh): 6.1 min on 60 vCPUs (Intel Xeon).", "Together these used 6.1 vCPU-hours."]}}